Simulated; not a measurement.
{"formula": "ZnAu2F8", "space_group": "P2_1/c", "property": "point defect", "of": {"defect": "interstitial H"}, "method": {"name": "HSE06 supercell at one k-point, with the atoms held where r²SCAN left them after a search in PBEsol, and corrected for its size", "program": "VASP 6.6.1, with our DFT code for the band gap and the permittivities, and pydefect 0.10.1 for the correction", "known_error": "Hydrogen's levels were 0.09 eV from measured ones on average in eight semiconductors, though in wide gaps it came out deep where a shallow state is also seen."}, "notes": ["Charges from +1 to −1 were calculated, in a supercell of 88 atoms whose images lie 11.0 Å apart. There, at one mean-value k-point, away from Γ, VASP relaxed 14 defect structures with PBEsol, and then, with r²SCAN, the best at each charge that the defect held. A relaxation stops, often at its first step in the second functional, once it is predicted to gain under 4 meV more in the first or 8 meV in the second, and that gain is counted. One that runs out of steps may have up to 50 meV left. The size correction (after Kumagai and Oba) uses a static permittivity of 4.1 to 6.7 by axis.", "Only its likeliest places were calculated, so a lower one may have been missed.", "The remaining notes are on the crystal's structure and ground state.", "In our tests on compounds of Rh, Ir, Pd, Pt or Au with oxygen or a halogen, the gap in r²SCAN was typically 30 to 50% narrower than HSE06's, which may itself be too wide."], "caution": "Some of these results are doubtful; see the notes after them.", "structure": {"cell": {"a": 5.517, "b": 5.509, "c": 10.777, "beta": 109.73}, "sites": [["Zn", "2a", 0, 0, 0], ["Au", "4e", 0.3673, 0.2057, 0.3367], ["F", "4e", 0.0674, 0.1004, 0.1914], ["F", "4e", 0.1657, 0.2052, 0.4561], ["F", "4e", 0.329, 0.6902, 0.5199], ["F", "4e", 0.4357, 0.7006, 0.2783]], "relaxed_in": "r²SCAN", "starting_structure": "a measured one from the Crystallography Open Database"}, "values": {"stable_charges": null, "transition_levels": null}, "ground_state": {"method": "r²SCAN", "program": "our DFT code", "energy_above_hull_meV_per_atom": 0, "magnetic_order": "none"}, "notes_on_the_results": {"notes": ["VASP then ran HSE06 on three of the defect's structures and on the perfect cell, with the atoms held. Those are the states that were stable in r²SCAN or might become so, and the hybrid hasn't tested any other charge. The valence-band top is the perfect cell's highest level, moved by r²SCAN's step from its k-point to the true top, and the gap of 3.9 eV is HSE06's by our DFT code. These values leave out spin–orbit coupling, which narrows the ground state's gap by 0.09 eV.", "Its levels in HSE06 aren't settled, since not every run finished soundly.", "Counting from the valence-band top, the study from r²SCAN's energies, in the same gap, has (+1/0) at 2.05 eV; (0/−1) at 3.67 eV.", "These further numbers aren't settled. By HSE06's own states, at +1 and 0, (+1/0) lies 1.88 eV below the conduction-band bottom.", "The remaining notes are on the crystal's structure and ground state.", "Learned potentials relaxed some other structures of this formula and put them higher, and DFT didn't calculate them, so one may still be lower."]}, "run_times": {"this_property": ["Our DFT code, r²SCAN single point (22 atoms, 36 k-points): 16 s on 4 vCPUs (AMD EPYC).", "Our DFT code, HSE06 single point with band energies (22 atoms, 32 k-points, bands at 1 k-point): 2.0 min on 16 vCPUs (AMD EPYC).", "Our DFT code, r²SCAN single point with band energies (22 atoms, 72 k-points, bands at 4 k-points): 27 s on 4 vCPUs (AMD EPYC).", "Our DFT code, r²SCAN DFPT Γ-point phonons, permittivity and Born charges with their ground state (22 atoms, 48 k-points, further k-points of its own for the field's response): 1.8 min on 16 vCPUs (AMD EPYC).", "pydefect, finite-size charge corrections, 15 runs: 2 to 7 s each on 4 vCPUs, summing to 44 s.", "Its runs, timed or not, include those on the perfect crystal, and the semilocal search for the defect's structures."]}}